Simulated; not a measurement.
{"material": "P6₃/mmc Ti₂AlC(0001) on Pm-3m YbPd(111)", "family": "joints between two conductors", "design": {"substrate": "YbPd", "film": "Ti2AlC", "fit": 1}, "method": "One abrupt interface between two stoichiometric slabs in vacuum, at 0 K, with the film strained to the substrate. Indices are on the axes of each space group's standard setting. Each crystal was relaxed beforehand in r²SCAN+rVV10 in VASP. The learned potential PET-MAD ranked its faces and endings, and with D3 chose the arrangement, and but for magnetic metals and some other magnets set the film's thinning and inner displacements and each slab's far face, which DFT holds as they are. r²SCAN+rVV10 in our DFT code (PAW, 480 eV, dipole correction) relaxed up to 6 Å on each side of the interface, and the same atoms of each slab alone, for up to three pairs of endings. The values are those of the pair with the highest work of separation less the cost of its two cuts, which is the potential's less what the bare slabs gain in DFT.", "check_against_measurements": {"summary": "The works were compared with published values for 30 pairs. The 6 pairs of solid elements, whose values rest on estimated surface energies, were 0.27 J/m² off (root mean square), but the 24 of a metal on a carbide, nitride or boride, mostly measured as liquid drops and then raised by 28% (the median by which the solid metals' calculated surface energies exceed their liquids' measured surface tensions), were 1.3 J/m² too high on average, and their differences hardly beat predicting none (1.15 against 1.26 J/m²). The work functions of 41 faces, nearly all of elements, were 0.31 eV off, and 0.11 eV too low on average. Works between other compounds, and the distance, are unchecked. About a fifth of the library was added after this comparison: most of its magnets, ordered alloys and semimetals, every crystal of over 24 atoms, and those with Pr, Nd or a noble gas.", "properties": {"work of separation": {"bar": "missed, with an error in a change of 1.18 J/m², against a bar of 0.45 and 1.44 for predicting no change", "least_change_taken_as_resolved": "1.45 J/m²"}, "contact potential": {"bar": "missed, with an error in a change of 0.41 eV, against a bar of 0.30 and 0.82 for predicting no change", "least_change_taken_as_resolved": "0.45 eV"}}}, "warnings": ["Nothing tests how far the two crystals would react in time, or whether this interface could be grown. Other faces, endings or oxygen contents can give very different values."], "caution": "Some of these results are doubtful; see the notes after them.", "substrate": {"formula": "YbPd", "space_group": "Pm-3m", "lattice_lengths_A": [3.39, 3.39, 3.39], "face": "(111)", "cells_in_the_ending": 1, "outer_planes_before_relaxing": "Pd, Yb at 1.0 Å, Pd at 2.0 Å, Yb at 2.9 Å", "on_the_relaxed_bare_face": "each element's outermost atom lies at a depth of 0.0 Å for Pd and 0.4 Å for Yb", "bare_work_function_eV": 3.9}, "film": {"formula": "Ti2AlC", "space_group": "P6_3/mmc", "lattice_lengths_A": [3.052, 3.052, 13.682], "face": "(0001)", "cells_in_the_ending": 1, "outer_planes_before_relaxing": "Ti, C at 1.1 Å, Ti at 2.3 Å", "on_the_relaxed_bare_face": "each element's outermost atom lies at a depth of 0.0 Å for Ti, 1.1 Å for C and 4.5 Å for Al", "note": "The lattice lengths are the unstrained crystal's, and the bare levels the strained film's.", "bare_work_function_eV": 4.74}, "fit": "7 cells of Ti₂AlC(0001) on 3 of YbPd(111), with [1-540] along [1-21], in 59.7 Å² and 92 atoms; the film is strained by +2.8% and +2.8% in the plane and −1.3% along its normal", "values": {"work_of_separation_J_per_m2": 3.36, "shortest_distance_across_A": 2.59, "contact_potential_eV": 0.84}, "standard_errors": {}, "definitions": {"work_of_separation_J_per_m2": "The energy to part the interface into two relaxed slabs, with the film still strained.", "shortest_distance_across_A": "The shortest distance between an atom of the substrate and one of the film.", "contact_potential_eV": "The film's work function less the substrate's, on the bare faces that join."}, "search": ["the learned potential PET-MAD, with D3's dispersion, relaxed 64 placings of 4 pairs of endings, and has a work of separation of 3.52 J/m² for this one", "YbPd ends, before relaxing and in one cell of its face, in Pd, Yb at 1.0 Å, Pd at 2.0 Å, Yb at 2.9 Å", "Ti₂AlC ends, before relaxing and in one cell of its face, in Ti, C at 1.1 Å, Ti at 2.3 Å", "the potential has no spin, and was given Ca in place of Yb"], "other_endings": ["in the same DFT with Ti₂AlC ending in Al, Ti at 2.3 Å, which ranks 0.39 J/m² behind: contact potential +0.45 eV and work of separation 2.96 J/m², with a bare work function of 4.35 eV for Ti₂AlC and Al–Pd nearest across (its joined cell's furthest atom, of Pd, moved 1.45 Å; less sure, for a rearranged joined cell and a slab that may have changed form)", "in the same DFT with YbPd ending in Yb, Pd at 1.0 Å, Yb at 2.0 Å, Pd at 2.9 Å, which ranks 1.14 J/m² behind: contact potential +2.04 eV and work of separation 2.26 J/m², with a bare work function of 2.70 eV for YbPd and Ti–Pd nearest across (its joined cell's furthest atom, of Pd, moved 1.18 Å)"], "bonding": "shortest distance across 2.59 Å (Ti–Pd, the film's atom first); contacts within 1.17 times their covalent radii and 0.7 Å of both atoms' shortest: Ti–Pd 21.8 per nm² at 2.59–3.45 Å, Ti–Yb 5.0 per nm² at 3.19–3.20 Å", "structure": {"cell_A": [[0.0, 8.303, 0.0], [-7.191, -4.152, 0.0], [0.0, 0.0, 38.4]], "symbols": "Yb Pd Yb Pd Yb Pd Yb Pd Yb Pd Yb Pd Yb Pd Yb Pd Yb Pd Yb Pd Yb Pd Yb Pd Yb Pd Yb Pd Yb Pd Yb Pd Yb Pd Yb Pd Al Ti C Ti Al Ti C Ti Al Ti C Ti Al Ti C Ti Al Ti C Ti Al Ti C Ti Al Ti C Ti Al Ti C Ti Al Ti C Ti Al Ti C Ti Al Ti C Ti Al Ti C Ti Al Ti C Ti Al Ti C Ti", "substrate_atoms": 36, "positions_from_the_learned_potential_A": [[-4.79, -0.0, 6.88], [-4.79, 2.76, 8.12], [-2.4, 1.38, 9.06], [-4.79, -0.0, 9.99], [-4.79, 2.77, 11.13], [-2.4, 1.38, 12.1], [-4.79, -0.0, 12.98], [-4.79, 2.6, 14.21], [-2.17, 1.48, 15.29], [-4.8, -0.0, 15.71], [-4.72, 2.28, 17.47], [-1.87, 1.42, 18.32], [-7.19, 4.15, 6.88], [-0.0, 2.76, 8.12], [-4.79, 5.53, 9.06], [-7.19, 4.15, 9.99], [-7.19, -1.38, 11.13], [-4.8, -2.77, 12.1], [-0.0, 0.0, 13.17], [-7.05, -1.29, 14.22], [-4.83, 5.28, 15.29], [-0.01, 0.0, 16.85], [-6.81, -1.07, 17.47], [-5.04, 5.04, 18.31], [-2.4, 4.15, 6.88], [-2.4, 6.92, 8.12], [-7.19, 1.38, 9.06], [-2.4, 4.15, 9.99], [-2.4, 6.92, 11.13], [-0.0, 5.54, 12.1], [-2.4, 4.15, 13.11], [-2.55, -1.31, 14.22], [-0.2, 5.69, 15.29], [-2.4, 4.15, 18.27], [-2.86, -1.21, 17.47], [-0.3, 5.99, 18.32], [-4.45, 1.77, 31.52], [-6.17, 1.17, 29.32], [-5.82, 2.95, 28.18], [-4.45, 1.77, 27.06], [-6.17, 1.17, 24.84], [-4.46, 1.78, 22.62], [-5.83, 2.97, 21.44], [-6.17, 1.15, 20.41], [-6.5, -0.6, 31.52], [-1.03, 2.95, 29.32], [-0.69, 4.73, 28.18], [-6.51, -0.61, 27.06], [-1.03, 2.95, 24.84], [-6.52, -0.62, 22.62], [-0.69, 4.73, 21.52], [-1.07, 2.98, 20.39], [-3.42, -1.2, 31.52], [-5.14, -1.79, 29.32], [-4.8, -0.01, 28.18], [-3.43, -1.2, 27.06], [-5.14, -1.79, 24.84], [-3.41, -1.2, 22.62], [-4.8, -0.01, 21.52], [-5.12, -1.78, 20.41], [-1.37, 1.18, 31.52], [-3.08, 0.58, 29.32], [-2.74, 2.36, 28.18], [-1.37, 1.17, 27.06], [-3.09, 0.58, 24.84], [-1.36, 1.16, 22.6], [-2.74, 2.36, 21.52], [-3.1, 0.6, 20.4], [-5.47, 4.73, 31.52], [-0.0, 8.29, 29.32], [-6.85, -2.38, 28.18], [-5.48, 4.73, 27.06], [-0.0, 8.29, 24.84], [-5.5, 4.73, 22.6], [-6.86, -2.4, 21.44], [-0.0, 8.29, 20.26], [-2.39, 4.14, 31.52], [-4.11, 3.55, 29.32], [-3.77, 5.33, 28.18], [-2.4, 4.14, 27.06], [-4.11, 3.55, 24.84], [-2.4, 4.14, 22.65], [-3.77, 5.32, 21.52], [-4.07, 3.57, 20.39], [-0.34, 6.51, 31.52], [-2.06, 5.92, 29.32], [-1.71, -0.61, 28.18], [-0.35, 6.51, 27.06], [-2.06, 5.92, 24.84], [-0.34, 6.53, 22.6], [-1.7, -0.61, 21.44], [-2.06, 5.87, 20.39]], "relaxed_positions_A": [[-4.79, -0.0, 6.88], [-4.79, 2.76, 8.12], [-2.4, 1.38, 9.06], [-4.79, -0.0, 9.99], [-4.79, 2.77, 11.13], [-2.4, 1.38, 12.1], [-4.79, 0.0, 12.97], [-4.77, 2.61, 14.2], [-2.17, 1.45, 15.23], [-4.8, -0.0, 15.69], [-4.7, 2.27, 17.41], [-1.86, 1.4, 18.14], [-7.19, 4.15, 6.88], [-0.0, 2.76, 8.12], [-4.79, 5.53, 9.06], [-7.19, 4.15, 9.99], [-7.19, -1.38, 11.13], [-4.8, -2.77, 12.1], [0.0, -0.0, 13.14], [-7.07, -1.29, 14.2], [-4.85, 5.31, 15.22], [0.01, 0.0, 16.68], [-6.8, -1.05, 17.42], [-5.03, 5.05, 18.13], [-2.4, 4.15, 6.88], [-2.4, 6.92, 8.12], [-7.19, 1.38, 9.06], [-2.4, 4.15, 9.99], [-2.4, 6.92, 11.13], [-0.0, 5.54, 12.1], [-2.4, 4.15, 13.11], [-2.53, -1.34, 14.19], [-0.18, 5.69, 15.23], [-2.39, 4.14, 18.09], [-2.87, -1.23, 17.41], [-0.3, 6.0, 18.15], [-4.46, 1.78, 31.44], [-6.18, 1.18, 29.24], [-5.83, 2.96, 28.1], [-4.47, 1.77, 26.97], [-6.18, 1.18, 24.76], [-4.47, 1.78, 22.51], [-5.83, 2.96, 21.33], [-6.17, 1.16, 20.27], [-6.51, -0.6, 31.44], [-1.04, 2.96, 29.24], [-0.7, 4.74, 28.1], [-6.52, -0.6, 26.97], [-1.04, 2.96, 24.76], [-6.52, -0.62, 22.51], [-0.69, 4.74, 21.4], [-1.07, 2.98, 20.26], [-3.43, -1.19, 31.44], [-5.15, -1.78, 29.24], [-4.81, -0.0, 28.1], [-3.44, -1.19, 26.97], [-5.15, -1.78, 24.76], [-3.41, -1.2, 22.51], [-4.8, -0.01, 21.4], [-5.12, -1.78, 20.27], [-1.38, 1.18, 31.44], [-3.09, 0.59, 29.24], [-2.75, 2.37, 28.1], [-1.38, 1.18, 26.97], [-3.1, 0.59, 24.76], [-1.36, 1.16, 22.49], [-2.74, 2.36, 21.4], [-3.11, 0.61, 20.27], [-5.49, 4.74, 31.44], [-0.01, 8.3, 29.24], [-6.86, -2.38, 28.1], [-5.49, 4.74, 26.97], [-0.02, 8.3, 24.76], [-5.5, 4.72, 22.49], [-6.86, -2.4, 21.32], [-0.0, 8.29, 20.13], [-2.4, 4.15, 31.44], [-4.12, 3.55, 29.24], [-3.78, 5.33, 28.1], [-2.41, 4.15, 26.97], [-4.12, 3.55, 24.76], [-2.4, 4.14, 22.54], [-3.77, 5.32, 21.4], [-4.08, 3.58, 20.26], [-0.35, 6.52, 31.44], [-2.07, 5.93, 29.24], [-1.73, -0.6, 28.1], [-0.36, 6.52, 26.97], [-2.07, 5.93, 24.76], [-0.34, 6.53, 22.49], [-1.71, -0.6, 21.33], [-2.04, 5.88, 20.26]], "largest_force_eV_per_A": 0.026}, "notes_on_the_results": {"warnings": ["The joined cell has rearranged, moving an atom of Pd in YbPd by 2.0 Å, and another search could end elsewhere.", "The crystals have begun to react or mix, and the values include that. These atoms have lost at least half of their shortest bonds to their own crystal, and are bonded to the other: 1 Pd of YbPd (from Yb to Ti)."]}, "run_times": ["structure search with the learned potential PET-MAD and D3 (92 atoms): 184 s on 16 vCPUs (AMD EPYC).", "r²SCAN+rVV10 relaxation of a slab in our DFT code, 5 runs (36 to 92 atoms): 320 to 5,579 s each on 16 vCPUs (AMD EPYC, Intel Xeon).", "r²SCAN+rVV10 single point of a slab in our DFT code, 5 runs (36 to 92 atoms): 317 to 10,200 s each on 16 vCPUs (AMD EPYC, Intel Xeon).", "r²SCAN+rVV10 relaxation of a slab in our DFT code, 2 runs (56 atoms): 30 to 58 s each on 16 vCPUs (AMD EPYC).", "r²SCAN+rVV10 single point of a slab in our DFT code, 2 runs (56 atoms): 34 to 79 s each on 16 vCPUs (AMD EPYC)."]}